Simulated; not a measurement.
{"formula": "K2WO3S", "space_group": "C2/m", "property": "spin–orbit splittings at the band edges", "method": {"name": "r²SCAN with spin–orbit coupling", "program": "dft", "known_error": "In our tests on 11 semiconductors with no atom heavier than tellurium, r²SCAN's split-off energies were typically 5% under the measured ones (in Carrier and Wei, arXiv:cond-mat/0403409), while its gaps are usually too narrow, and its spin splittings have had only one test against measurement (Sakano et al., arXiv:1205.3005)."}, "notes": ["The bands, and so the gap, were made self-consistent with spin–orbit coupling, with no atom moved.", "The crystal has an inversion, which with time reversal keeps every level twofold, so no band's spins are split.", "Coordinates of k are in the reciprocal axes of the conventional cell.", "The remaining notes are on the crystal's structure and ground state.", "In a wide-gap oxide of Ti, V, Nb, Ta, Mo or W, the gap in r²SCAN is typically 0 to 15% below the measured edge of absorption, by our tests."], "structure": {"cell": {"a": 12.967, "b": 6.164, "c": 7.638, "beta": 109.44}, "sites": [["K", "4i", 0.0091, 0, 0.2977], ["K", "4i", 0.328, 0, 0.7652], ["W", "4i", 0.3492, 0, 0.2888], ["O", "4i", 0.4494, 0, 0.1795], ["O", "8j", 0.1347, 0.2656, 0.5706], ["S", "4i", 0.1799, 0, 0.0797]], "relaxed_in": "r²SCAN", "starting_structure": "a calculated one from the Materials Cloud three-dimensional crystals database, as copied in the data set Massive Atomic Diversity"}, "values": {"r²SCAN_gap_without_the_coupling_eV": 3.87, "r²SCAN_gap_with_the_coupling_eV": 3.81, "valence_top_at": "zone-boundary point k = (1, 0, 0)", "conduction_bottom_at": "zone-boundary point k = (1, 0, 0)", "valence_spin_splitting_meV": 0, "valence_spin_splitting_coefficient_α_eV_Å": 0, "conduction_spin_splitting_meV": 0, "conduction_spin_splitting_coefficient_α_eV_Å": 0}, "ground_state": {"method": "r²SCAN", "program": "dft", "energy_above_hull_meV_per_atom": 0, "magnetic_order": "none"}, "notes_on_the_results": {"notes": ["Without the coupling, neither edge is a threefold level that lies clear of the other bands, so no split-off energy is given."]}, "run_times": {"this_property": ["r²SCAN+SOC single point with band energies (14 atoms, 36 k-points, with a search for the band edges over many further k-points): 16 s on 16 vCPUs (AMD EPYC)."]}}